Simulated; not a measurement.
{"material": "Ta₃Au on ZnO(10-10)", "family": "contacts to zinc oxide and gallium oxide", "design": {"semiconductor": "ZnO", "face": "(10-10)", "contact": "Ta3Au"}, "name": "Ta₃Au on ZnO(10-10)", "semiconductor": "ZnO", "semiconductor_face": "(10-10)", "contact": "Ta3Au", "contact_structure": "relaxed from COD 1510309", "contact_space_group": "Pm-3n", "spin": "none, so any magnetic order is left out", "terminating_element": null, "segregated_element": null, "method": "Periodic cells of alternating semiconductor and contact, each with two interfaces and its own orientation of the contact, which takes the strain. The learned potential PET-MAD chose each cell's endings and arrangement. Our DFT code then relaxed all but the semiconductor's middle in r²SCAN (PAW, 480 eV). A barrier joins r²SCAN's Fermi level to the bulk's HSE06 band edges through the electrostatic potential in that middle, with spin–orbit coupling in the valence edge. It and the interface energy are means of the cell's two interfaces. The interface energy is against the bulk semiconductor and the strained contact, whose strain energy is the learned potential's, at the chemical potentials given, which are in the middle of any range that is left free, and against the pure element for any added atoms. That with no reservoir has each cell at the potentials that favour it least, of those that the two crystals allow. A relaxation has settled once its forces are under 0.12 eV/Å and the next step promises under 0.03 eV, or once they are under 0.35 eV/Å and two steps have gained under 0.03 eV.", "check_against_measurements": {"summary": "This method failed its comparison with measurements on such contacts. Against published electron barriers of 28 contacts on ZnO and β-Ga₂O₃, it was 0.57 eV off (root mean square), and 0.28 eV too low on average. The difference between two contacts was 0.75 eV off, which is worse than the 0.25 eV of predicting none, as it makes barriers vary with the metal far more than measured ones do. Compounds and interface energies are unchecked. That comparison came before the search was made to favour stoichiometric faces, and a rerun of most of its cases was still worse than predicting none. The calculated gaps of ZnO and β-Ga₂O₃ are only 2.50 and 4.19 eV, against a measured 3.35 (as quoted in Allen's thesis, University of Canterbury, 2008) and 4.88 (as quoted by Mock et al., Physical Review B 96, 245205, 2017), so hole barriers are probably too low. So these values are this method's, and aren't known to be a real contact's.", "properties": {}}, "notes": ["every interface is clean and at 0 K; the search lets the outer 3 to 4 Å of each crystal mix, which for a reactive metal can take up most or all of the contact, as that may be only 11 Å thick", "the search is short and can miss the lowest arrangement, and the barriers have no image lowering or band bending", "the k-mesh is shifted to leave out the zone's centre, so states at a band's very edge aren't sampled; a negative barrier means that the Fermi level lies in the band, and its size is rough", "VASP supplied the band edges' small steps from the k-mesh to the true extrema, and the spin–orbit shift", "in choosing the cells, any more or less O than a stoichiometric face has was priced at whichever end of the semiconductor's range of chemical potentials favours it least"], "caution": "Some of these results are doubtful; see the notes after them.", "electron_barrier_eV": -0.28, "hole_barrier_eV": 2.78, "hse06_band_gap_eV": 2.5, "interface_energy_J_per_m2": -0.3, "interface_energy_with_no_reservoir_J_per_m2": 0.48, "values_are": "means over the cells", "cells_without_a_result": 0, "barrier_standard_error_eV": 0.28, "barrier_standard_error_is": "from the difference between a cell's two interfaces", "chemical_potentials_against_the_elements_eV": {"Zn": -1.64, "O": -1.64, "Ta": -0.04, "Au": -0.12}, "cells": [{"contact_face": "(100)", "contact_strains_percent": [0.3, -6.8], "area_angstrom2": 50.8, "formula": "Au12O53Ta35Zn50", "electron_barrier_eV": -0.28, "hole_barrier_eV": 2.78, "interface_energy_J_per_m2": -0.3, "rough_electron_barriers_at_the_semiconductors_upper_and_lower_faces_from_the_field_in_its_middle_eV": [-0.56, 0.0], "k_mesh": [6, 4, 1], "largest_force_eV_per_angstrom": 0.084, "relaxation_settled": true, "thickest_mixed_layer_angstrom": 1.1, "contact_atoms": 47, "contact_atoms_over_3.6_angstrom_from_the_semiconductors": 30, "structure_from_the_learned_potential": {"lattice_angstrom": [[0.0, 5.226, 0.0], [-9.716, 0.0, 0.0], [4.705, 1.551, 39.976]], "species": ["Ta", "Au", "Ta", "Ta", "Ta", "Au", "Ta", "Ta", "Au", "Ta", "Ta", "Au", "Ta", "O", "Zn", "O", "O", "O", "Zn", "Zn", "Zn", "O", "Zn", "O", "Zn", "O", "O", "O", "Zn", "O", "Zn", "Zn", "O", "O", "O", "Zn", "Zn", "Zn", "Zn", "O", "Zn", "O", "Zn", "O", "Zn", "O", "Zn", "O", "Zn", "O", "Zn", "O", "Zn", "O", "Zn", "O", "Zn", "O", "Zn", "O", "Zn", "O", "Zn", "O", "Zn", "O", "Zn", "O", "Zn", "O", "Zn", "O", "Zn", "O", "Zn", "O", "Zn", "O", "Zn", "O", "Zn", "O", "Zn", "O", "Zn", "O", "Zn", "Zn", "Zn", "O", "O", "O", "Zn", "Zn", "O", "O", "Zn", "O", "Zn", "Zn", "O", "O", "Zn", "O", "Zn", "O", "O", "Zn", "Zn", "O", "O", "Zn", "O", "Zn", "O", "Ta", "Ta", "O", "Ta", "Ta", "Au", "Ta", "Au", "Ta", "Ta", "Ta", "Ta", "Ta", "Au", "Au", "Ta", "Ta", "Ta", "Ta", "Au", "Au", "Ta", "Ta", "Ta", "Ta", "Ta", "Ta", "Ta", "Ta", "Au", "Au", "Ta", "Ta", "Ta", "Ta"], "cartesian_positions_angstrom": [[-4.281, 4.39, -15.062], [-1.866, 3.028, -15.179], [-4.269, 1.768, -15.041], [-9.152, 1.754, -14.898], [-9.145, 4.37, -14.892], [-6.715, 3.036, -14.81], [-1.821, 0.334, -13.745], [-6.672, 0.307, -13.261], [-3.993, 0.562, -12.462], [-5.114, 3.186, -12.357], [-1.266, 3.042, -12.426], [-9.317, 0.533, -12.338], [-8.131, 3.183, -12.237], [-6.58, 1.907, -11.947], [-1.647, 0.144, -10.587], [-1.616, 3.212, -10.482], [-4.845, 3.23, -10.326], [-8.114, 3.266, -10.202], [-8.101, 0.079, -10.174], [-4.882, 0.041, -10.176], [-3.202, 2.569, -9.401], [-3.17, 0.6, -9.347], [-0.053, 2.566, -9.337], [-0.097, 0.607, -9.295], [-6.466, 2.59, -9.29], [-6.481, 0.621, -9.243], [-3.228, 3.218, -7.56], [-0.02, 3.223, -7.507], [-3.208, 5.204, -7.465], [-6.47, 3.23, -7.46], [-0.034, 5.205, -7.433], [-6.479, 5.204, -7.357], [-4.826, 0.618, -6.542], [-8.123, 0.622, -6.531], [-1.632, 0.624, -6.514], [-1.634, 2.599, -6.536], [-4.826, 2.601, -6.541], [-8.117, 2.604, -6.535], [-4.853, 0.002, -4.65], [-4.855, 3.246, -4.693], [-1.621, -0.002, -4.639], [-1.621, 3.245, -4.69], [-8.102, 0.002, -4.643], [-8.098, 3.248, -4.687], [-6.478, 2.62, -3.74], [-6.478, 0.64, -3.74], [-3.239, 2.62, -3.74], [-3.239, 0.64, -3.74], [0.0, 2.62, -3.74], [0.0, 0.64, -3.74], [-3.239, 0.008, -1.87], [-3.239, 3.253, -1.87], [0.0, 0.008, -1.87], [0.0, 3.253, -1.87], [-6.478, 0.008, -1.87], [-6.478, 3.253, -1.87], [-4.858, 2.62, -0.935], [-4.858, 0.64, -0.935], [-1.619, 2.62, -0.935], [-1.619, 0.64, -0.935], [-8.097, 2.62, -0.935], [-8.097, 0.64, -0.935], [-1.619, 0.008, 0.935], [-1.619, 3.253, 0.935], [-8.097, 0.008, 0.935], [-8.097, 3.253, 0.935], [-4.858, 0.008, 0.935], [-4.858, 3.253, 0.935], [-3.239, 2.62, 1.87], [-3.239, 0.64, 1.87], [0.0, 2.62, 1.87], [0.0, 0.64, 1.87], [-6.478, 2.62, 1.87], [-6.478, 0.64, 1.87], [0.0, 0.008, 3.74], [0.0, 3.253, 3.74], [-6.478, 0.008, 3.74], [-6.478, 3.253, 3.74], [-3.239, 0.008, 3.74], [-3.239, 3.253, 3.74], [-1.624, 2.617, 4.638], [-1.622, 0.638, 4.688], [-8.096, 2.612, 4.631], [-8.1, 0.635, 4.684], [-4.854, 2.616, 4.65], [-4.853, 0.634, 4.702], [-1.645, 5.208, 6.515], [-8.106, 5.203, 6.515], [-4.834, 5.202, 6.538], [-8.091, 3.225, 6.53], [-1.652, 3.234, 6.538], [-4.827, 3.221, 6.558], [-0.015, 2.597, 7.378], [-6.465, 2.562, 7.399], [-6.476, 0.586, 7.455], [-0.028, 0.62, 7.469], [-3.23, 2.587, 7.49], [-3.218, 0.601, 7.562], [-6.492, 5.107, 9.266], [-0.015, 5.218, 9.28], [-9.719, 3.225, 9.256], [-6.459, 3.14, 9.311], [-3.256, 5.196, 9.382], [-3.244, 3.174, 9.426], [-8.128, 2.506, 10.096], [-8.109, 0.524, 10.204], [-4.899, 0.498, 10.267], [-4.88, 2.486, 10.266], [-1.583, 3.179, 10.365], [-1.593, 0.143, 10.666], [-8.087, 3.075, 12.008], [-8.35, 5.186, 12.064], [-0.964, 2.651, 12.095], [-4.997, 5.091, 12.12], [-5.131, 3.016, 12.188], [-1.606, 0.887, 12.541], [-6.701, 1.954, 12.961], [-3.008, 1.847, 13.567], [-9.378, 3.108, 13.662], [-4.419, 3.227, 14.216], [-6.875, 4.624, 14.433], [-9.298, 0.587, 14.489], [-1.945, 4.422, 14.65], [-4.399, 0.614, 14.6], [-1.954, 1.894, 15.542], [-6.877, 2.065, 15.559], [-8.08, 4.633, 17.021], [-3.215, 4.643, 17.147], [-4.415, 2.079, 17.019], [-9.309, 2.072, 16.956], [-5.654, 4.617, 17.018], [-0.791, 4.632, 17.176], [-6.86, 1.997, 18.282], [-2.002, 1.989, 18.386], [-6.856, 4.613, 19.61], [-2.004, 4.618, 19.856], [-4.424, 3.302, 19.726], [-9.294, 3.303, 19.653], [-4.43, 0.725, 19.658], [-9.29, 0.726, 19.617], [-6.852, 2.0, 20.961], [-2.009, 2.0, 21.076], [-8.082, 4.616, 22.194], [-3.219, 4.6, 22.513], [-4.411, 1.981, 22.388], [-9.306, 2.006, 22.3], [-5.645, 4.603, 22.237], [-0.8, 4.617, 22.486], [-6.853, 1.978, 23.602], [-1.998, 1.994, 23.886]]}, "structure_relaxed_in_r2scan": {"lattice_angstrom": [[0.0, 5.226, 0.0], [-9.716, 0.0, 0.0], [4.58, 1.498, 40.012]], "species": ["Ta", "Au", "Ta", "Ta", "Ta", "Au", "Ta", "Ta", "Au", "Ta", "Ta", "Au", "Ta", "O", "Zn", "O", "O", "O", "Zn", "Zn", "Zn", "O", "Zn", "O", "Zn", "O", "O", "O", "Zn", "O", "Zn", "Zn", "O", "O", "O", "Zn", "Zn", "Zn", "Zn", "O", "Zn", "O", "Zn", "O", "Zn", "O", "Zn", "O", "Zn", "O", "Zn", "O", "Zn", "O", "Zn", "O", "Zn", "O", "Zn", "O", "Zn", "O", "Zn", "O", "Zn", "O", "Zn", "O", "Zn", "O", "Zn", "O", "Zn", "O", "Zn", "O", "Zn", "O", "Zn", "O", "Zn", "O", "Zn", "O", "Zn", "O", "Zn", "Zn", "Zn", "O", "O", "O", "Zn", "Zn", "O", "O", "Zn", "O", "Zn", "Zn", "O", "O", "Zn", "O", "Zn", "O", "O", "Zn", "Zn", "O", "O", "Zn", "O", "Zn", "O", "Ta", "Ta", "O", "Ta", "Ta", "Au", "Ta", "Au", "Ta", "Ta", "Ta", "Ta", "Ta", "Au", "Au", "Ta", "Ta", "Ta", "Ta", "Au", "Au", "Ta", "Ta", "Ta", "Ta", "Ta", "Ta", "Ta", "Ta", "Au", "Au", "Ta", "Ta", "Ta", "Ta"], "cartesian_positions_angstrom": [[-4.2, 4.396, -15.065], [-1.784, 3.062, -15.196], [-4.173, 1.764, -15.035], [-9.062, 1.766, -15.001], [-9.069, 4.384, -14.963], [-6.649, 3.085, -14.757], [-1.809, 0.393, -13.786], [-6.626, 0.386, -13.245], [-3.972, 0.543, -12.453], [-5.086, 3.198, -12.319], [-1.3, 3.037, -12.403], [-9.281, 0.551, -12.411], [-8.148, 3.2, -12.251], [-6.578, 1.975, -11.945], [-1.668, 0.201, -10.681], [-1.632, 3.176, -10.48], [-4.846, 3.226, -10.285], [-8.144, 3.264, -10.199], [-8.155, 0.088, -10.216], [-4.898, 0.056, -10.199], [-3.211, 2.563, -9.386], [-3.179, 0.601, -9.346], [-0.064, 2.569, -9.332], [-0.133, 0.617, -9.3], [-6.493, 2.586, -9.31], [-6.518, 0.618, -9.264], [-3.231, 3.218, -7.536], [-0.028, 3.226, -7.49], [-3.209, 5.205, -7.489], [-6.479, 3.224, -7.465], [-0.048, 5.209, -7.462], [-6.492, 5.202, -7.396], [-4.839, 0.614, -6.548], [-8.13, 0.619, -6.533], [-1.641, 0.624, -6.504], [-1.638, 2.594, -6.532], [-4.838, 2.595, -6.549], [-8.122, 2.598, -6.542], [-4.853, 0.002, -4.666], [-4.856, 3.244, -4.689], [-1.62, -0.004, -4.648], [-1.621, 3.244, -4.677], [-8.101, 0.001, -4.658], [-8.098, 3.245, -4.682], [-6.478, 2.62, -3.74], [-6.478, 0.64, -3.74], [-3.239, 2.62, -3.74], [-3.239, 0.64, -3.74], [0.0, 2.62, -3.74], [0.0, 0.64, -3.74], [-3.239, 0.008, -1.87], [-3.239, 3.253, -1.87], [0.0, 0.008, -1.87], [0.0, 3.253, -1.87], [-6.478, 0.008, -1.87], [-6.478, 3.253, -1.87], [-4.858, 2.62, -0.935], [-4.858, 0.64, -0.935], [-1.619, 2.62, -0.935], [-1.619, 0.64, -0.935], [-8.097, 2.62, -0.935], [-8.097, 0.64, -0.935], [-1.619, 0.008, 0.935], [-1.619, 3.253, 0.935], [-8.097, 0.008, 0.935], [-8.097, 3.253, 0.935], [-4.858, 0.008, 0.935], [-4.858, 3.253, 0.935], [-3.239, 2.62, 1.87], [-3.239, 0.64, 1.87], [0.0, 2.62, 1.87], [0.0, 0.64, 1.87], [-6.478, 2.62, 1.87], [-6.478, 0.64, 1.87], [0.0, 0.008, 3.74], [0.0, 3.253, 3.74], [-6.478, 0.008, 3.74], [-6.478, 3.253, 3.74], [-3.239, 0.008, 3.74], [-3.239, 3.253, 3.74], [-1.624, 2.618, 4.65], [-1.622, 0.639, 4.683], [-8.095, 2.613, 4.646], [-8.1, 0.635, 4.678], [-4.854, 2.616, 4.663], [-4.853, 0.633, 4.696], [-1.639, 5.216, 6.525], [-8.103, 5.21, 6.525], [-4.833, 5.207, 6.546], [-8.087, 3.233, 6.53], [-1.648, 3.242, 6.537], [-4.825, 3.228, 6.557], [-0.013, 2.606, 7.391], [-6.462, 2.57, 7.415], [-6.475, 0.593, 7.464], [-0.024, 0.63, 7.479], [-3.225, 2.592, 7.499], [-3.216, 0.608, 7.564], [-6.49, 5.124, 9.29], [-0.004, 5.25, 9.306], [-9.709, 3.252, 9.259], [-6.446, 3.155, 9.312], [-3.26, 5.213, 9.398], [-3.238, 3.192, 9.424], [-8.12, 2.528, 10.1], [-8.101, 0.554, 10.238], [-4.896, 0.512, 10.29], [-4.864, 2.492, 10.271], [-1.579, 3.212, 10.367], [-1.597, 0.157, 10.682], [-8.038, 3.122, 11.983], [-8.34, 5.215, 12.105], [-0.935, 2.641, 12.069], [-5.002, 5.109, 12.148], [-5.101, 3.047, 12.168], [-1.617, 0.913, 12.553], [-6.674, 2.006, 12.969], [-2.953, 1.882, 13.62], [-9.364, 3.092, 13.623], [-4.412, 3.241, 14.2], [-6.86, 4.618, 14.388], [-9.321, 0.606, 14.516], [-1.923, 4.464, 14.696], [-4.372, 0.625, 14.611], [-1.925, 1.962, 15.574], [-6.889, 2.023, 15.573], [-8.078, 4.639, 16.934], [-3.22, 4.706, 17.134], [-4.419, 2.145, 16.988], [-9.3, 2.056, 17.028], [-5.644, 4.663, 17.014], [-0.786, 4.59, 17.266], [-6.854, 2.006, 18.293], [-2.03, 1.962, 18.401], [-6.882, 4.61, 19.562], [-2.019, 4.568, 19.881], [-4.447, 3.292, 19.805], [-9.299, 3.276, 19.729], [-4.425, 0.71, 19.606], [-9.334, 0.689, 19.636], [-6.861, 1.977, 20.959], [-2.035, 1.95, 21.094], [-8.111, 4.589, 22.136], [-3.245, 4.551, 22.52], [-4.436, 1.908, 22.408], [-9.337, 1.948, 22.337], [-5.677, 4.554, 22.206], [-0.821, 4.558, 22.621], [-6.902, 1.962, 23.584], [-2.023, 1.989, 23.95]]}}], "notes_on_the_results": {"notes": ["at electron barriers under 0.37 eV the Fermi level is inside r²SCAN's own conduction band, whose electrons may hold the barrier up", "a negative interface energy may mean that the two crystals gain by reacting, or may come from where a free chemical potential was put in its range. The barrier is that of the arrangements found, and another search could give a different one", "the search could add or remove atoms at the chemical potentials given, as if from a reservoir, and the interface energy includes what that gained; had the two crystals been their only source, with pure elements left over, the same cells would give 0.48 J/m², or less if those elements reacted in turn"]}, "run_times": ["structure search with the learned potential PET-MAD (150 atoms): 436 s on 16 vCPUs (Intel Xeon).", "r²SCAN relaxation in our DFT code (150 atoms): 374 s on 16 vCPUs (AMD EPYC).", "r²SCAN single point in our DFT code (150 atoms): 1,437 s on 16 vCPUs (AMD EPYC)."]}